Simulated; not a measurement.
{"formula": "Rb2Zr3OF12", "space_group": "R-3m", "property": "electronic permittivity and Born charges", "method": {"name": "HSE06 perturbation theory, with the ions held, on the structure from r²SCAN", "program": "dft", "known_error": "In our tests of HSE06 on 19 crystals without moments, the electronic permittivity was typically 2% from the measured one, and at worst 35% too low."}, "notes": ["The indices and the reflectance, at normal incidence, hold well below the gap and above the vibrations, and the polarisability is by Clausius and Mossotti's relation. A single permittivity is a mean over directions, and the single index and the reflectance follow from the mean electronic permittivity. The principal indices are listed lowest first, and the birefringence is their spread.", "Tensors have x along a and y in the plane of a and b, and a Born tensor is that of the atom at its site's listed position, with a row for each direction of the field. An element's sites are numbered in the structure's order.", "The structure's stability wasn't tested in HSE06.", "The remaining notes are on the crystal's structure and ground state.", "The gap of a halide in r²SCAN is typically 25 to 35% too narrow, by our tests."], "structure": {"cell": {"a": 7.741, "c": 29.829}, "sites": [["Rb", "3a", 0, 0, 0], ["Rb", "3b", 0, 0, 0.5], ["Rb", "6c", 0, 0, 0.1371], ["Zr", "18h", 0.151, 0.849, 0.273], ["O", "6c", 0, 0, 0.2876], ["F", "18f", 0.3513, 0, 0], ["F", "18h", 0.1119, 0.8881, 0.5944], ["F", "18h", 0.1439, 0.8561, 0.2065], ["F", "18h", 0.1636, 0.8364, 0.9257]], "relaxed_in": "r²SCAN", "starting_structure": "a measured one from the Crystallography Open Database"}, "values": {"electronic_permittivity": 2.42, "refractive_index": 1.55, "principal_refractive_indices": [1.537, 1.563, 1.563], "birefringence": 0.026, "reflectance_below_the_gap": 0.047, "electronic_polarisability_Å3_per_formula_unit": 19.7, "electronic_permittivity_tensor": [[2.44, 0, 0], [0, 2.44, 0], [0, 0, 2.36]], "born_charges_e": [{"site": "Rb1", "mean": 1.32, "tensor": [[1.54, 0, 0], [0, 1.54, 0], [0, 0, 0.89]]}, {"site": "Rb2", "mean": 1.32, "tensor": [[1.22, 0, 0], [0, 1.22, 0], [0, 0, 1.5]]}, {"site": "Rb3", "mean": 1.32, "tensor": [[1.19, 0, 0], [0, 1.19, 0], [0, 0, 1.58]]}, {"site": "Zr", "mean": 4.71, "tensor": [[5.21, -0.69, -0.11], [-0.69, 4.41, 0.06], [0.05, -0.03, 4.52]]}, {"site": "O", "mean": -2.12, "tensor": [[-2.73, 0, 0], [0, -2.73, 0], [0, 0, -0.91]]}, {"site": "F1", "mean": -1.17, "tensor": [[-1.0, 0, 0], [0, -0.79, -0.37], [0, -0.18, -1.72]]}, {"site": "F2", "mean": -1.35, "tensor": [[-1.17, -0.85, 0.01], [-0.85, -2.15, -0.01], [0, 0, -0.72]]}, {"site": "F3", "mean": -1.18, "tensor": [[-0.84, 0.12, 0.06], [0.12, -0.71, -0.03], [0, 0, -2.0]]}, {"site": "F4", "mean": -1.19, "tensor": [[-1.32, -0.18, -0.17], [-0.18, -1.53, 0.1], [-0.13, 0.08, -0.71]]}]}, "ground_state": {"method": "r²SCAN", "program": "dft", "energy_above_hull_meV_per_atom": 0, "magnetic_order": "none"}, "run_times": {"this_property": ["HSE06 single point (36 atoms, 2×2×2 k-mesh): 16 s on 16 vCPUs (Intel Xeon).", "HSE06 DFPT permittivity and Born charges with their ground state (36 atoms, 2×2×2 k-mesh, further k-points of its own for the field's response): 79 s on 32 vCPUs (Intel Xeon).", "Together these used 46 vCPU-minutes."]}}